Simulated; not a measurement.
{"formula": "La2TiAu3Al4", "space_group": "P-4m2", "property": "Mössbauer parameters", "of": {"nucleus": "197Au"}, "method": {"name": "r²SCAN", "program": "dft", "known_error": "Those of linear gold(I) were 11 to 38% too small, and those of square-planar gold(III) up to 1.9 mm/s off, most of all where the measured one is near zero. These runs use the DFT code's usual PAW data, as the ground state did."}, "notes": ["The hyperfine field rests on the calculated magnetic order, leaves out its orbital and dipolar parts, which can be as large, and isn't given as a value. It has hardly been tested at this nucleus, and may be several times off.", "Spin–orbit coupling is left out, which can move the gradients at and beside Au. In our tests it moved some heavy elements' by next to nothing, and Bi's in Bi₂Se₃ by over half.", "The gradients are those of the magnetic state, whose order, uneven filling of the orbitals or slight distortion can give a site a gradient or an asymmetry that the structure's symmetry forbids.", "Where the asymmetry is near 1, the signs and Vzz's axis say little.", "The line was fitted to shifts from −1.47 to +2.45 mm/s, so one outside that range may be further off."], "caution": "Some of these results are doubtful; see the notes after them.", "structure": {"cell": {"a": 4.352, "c": 11.104}, "sites": [["La", "2g", 0, 0.5, 0.2504], ["Ti", "1a", 0, 0, 0], ["Au", "1b", 0.5, 0.5, 0], ["Au", "2g", 0, 0.5, 0.6276], ["Al", "1c", 0.5, 0.5, 0.5], ["Al", "1d", 0, 0, 0.5], ["Al", "2g", 0, 0.5, 0.8596]], "relaxed_in": "r²SCAN", "starting_structure": "a calculated one from the Alexandria database"}, "values": {"sites": {"Au1": {"isomer_shift_mm_per_s": null, "quadrupole_splitting_mm_per_s": 0.86, "Vzz_1e21_V_per_m2": 8.15, "asymmetry": 0, "Vzz_axis": "along c", "contact_hyperfine_field_T": null}, "Au2": {"isomer_shift_mm_per_s": null, "quadrupole_splitting_mm_per_s": 0.2, "Vzz_1e21_V_per_m2": 1.66, "asymmetry": 1.0, "contact_hyperfine_field_T": null}}}, "ground_state": {"method": "r²SCAN", "program": "dft", "energy_above_hull_meV_per_atom": 58, "magnetic_order": "antiferromagnetic"}, "notes_on_the_results": {"notes": ["The parameters are for atoms at rest. Velocities are for the γ ray of 77.3 keV. The splitting has the sign of eQVzz, for the ground level's tabulated quadrupole moment Q of +547 mb (Stone, IAEA, INDC(NDS)-0833, 2021). A site's number counts its element's sites in the structure's order.", "At Au1 the isomer shift comes out as +3.71 mm/s.", "At Au1 the calculation gives a contact hyperfine field of zero.", "At Au2 the isomer shift comes out as +5.55 mm/s.", "At Au2, a coarser mesh of k-points changes the quadrupole splitting by 0.02 mm/s.", "At Au2 the asymmetry is so near 1 that the quadrupole splitting and Vzz have no sign.", "At Au2 the calculation gives a contact hyperfine field of zero.", "By Löwdin's projections in the DFT code, Au1's d orbitals hold 9.53 electrons, and dxy + dx²−y² − (dxz + dyz)/2 − dz² is −0.01, with z along the axis of Vzz; Au2's d orbitals hold 9.53 electrons, and dxy + dx²−y² − (dxz + dyz)/2 − dz² is +0.01, with z along the axis of Vzz. These counts move charge from anions to cations, so they compare only between sites with like neighbours, and to about 0.03 electron. A positive imbalance makes Vzz more positive, but uneven p orbitals, which aren't counted, often outweigh it.", "The isomer shift is against a source in Pt, from the density at the nucleus by a straight line that is fitted to the measured shifts of 12 sites. It misses those by nearly a fifth of their range, so the shift isn't given as a value.", "The remaining notes are on the crystal's structure and ground state.", "DFT often gives a metal weak moments that the real one lacks, so this one's may not be real."]}, "run_times": {"this_property": ["r²SCAN single point with electric field gradients (20 atoms, 512 k-points, spin-polarised): 5.7 min on 16 vCPUs (Intel Xeon).", "r²SCAN single point with electric field gradients on a coarser k-mesh as a check (20 atoms, 243 k-points, spin-polarised): 5.6 min on 4 vCPUs (Intel Xeon).", "r²SCAN single point (20 atoms, 243 k-points, spin-polarised): 2.5 min on 16 vCPUs (AMD EPYC).", "Together these used 2.6 vCPU-hours."]}}